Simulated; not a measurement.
{"formula": "Mg2Si", "space_group": "Fm-3m", "property": "the optical frequencies, with the atoms that move in each", "method": {"name": "lattice dynamics at Γ, starting from the crystal as relaxed in BLYP", "program": "our DFT code", "run_in": "BLYP", "as_run": ["Our DFT code calculated the vibrations at Γ by perturbation theory in BLYP, for the relaxed crystal."], "in_general": "The harmonic frequencies at the zone centre of the primitive cell are calculated in the ground state's own method and magnetic order, for a metal or an insulator. They leave out the longitudinal shift, anharmonicity and the rest of the zone, so they can't show that a crystal is stable. Against 15 or more crystals' measurements, r²SCAN's and HSE06's highest frequency was typically 2 or 3% off, more if soft. Our DFT code gives the force constants, or VASP the forces on displaced atoms, from which our own scripts take them. The scripts impose the crystal's symmetry and the acoustic sum rule, and find the modes."}, "notes": ["Our DFT code calculated the vibrations at Γ by perturbation theory in BLYP, for the relaxed crystal."], "structure": {"cell": {"a": 6.412}, "sites": [["Mg", "8c", 0.25, 0.25, 0.25], ["Si", "4a", 0, 0, 0]], "relaxed_in": "BLYP", "starting_structure": "a measured one from the Crystallography Open Database"}, "values": {"lowest_optical_vibration_at_Γ_in_cm⁻¹": 243, "highest_vibration_at_Γ_without_the_longitudinal_shift_in_cm⁻¹": 250}, "notes_on_the_results": {"notes": ["Optical vibrations at Γ in cm⁻¹, each with the element that has the largest share of its kinetic energy: 243 (×3, 100% Mg), 250 (×3, 63% Si). In a polar crystal these are the transverse frequencies.", "Each element's frequency in cm⁻¹, if one of its atoms moved in every primitive cell, all in step, with the other atoms held, as a root mean square over sites and directions: Mg 202 and Si 199. The root mean square of all the frequencies at Γ, with the three acoustic ones as zero, is 201 cm⁻¹."]}, "run_times": {"this_calculation": ["Our DFT code, BLYP DFPT Γ-point phonons with their ground state (3 atoms, 6×6×6 k-mesh): 6 s on 4 vCPUs (Intel Xeon)."]}}